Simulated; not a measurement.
{"formula": "CdTiO3", "space_group": "R-3", "property": "dielectric response", "method": {"name": "r²SCAN perturbation theory, at 0 K", "program": "dft"}, "notes": ["The indices and the reflectance, at normal incidence, hold well below the gap and above the vibrations, and the polarisability is by Clausius and Mossotti's relation. A single permittivity is a mean over directions, and the single index and the reflectance follow from the mean electronic permittivity. The principal indices are listed lowest first, and the birefringence is their spread.", "Tensors have x along a and y in the plane of a and b, and a Born tensor is that of the atom at its site's listed position, with a row for each direction of the field.", "The listed frequencies are harmonic, at Γ and transverse, with each degenerate set given once. Stability away from Γ wasn't calculated.", "The remaining notes are on the crystal's structure and ground state.", "In a wide-gap oxide of Ti, V, Nb, Ta, Mo or W, the gap in r²SCAN is typically 0 to 15% below the measured edge of absorption, by our tests."], "caution": "Some of these results are doubtful; see the notes after them.", "structure": {"cell": {"a": 5.247, "c": 14.866}, "sites": [["Cd", "6c", 0, 0, 0.1368], ["Ti", "6c", 0, 0, 0.3505], ["O", "18f", 0.0112, 0.3896, 0.9259]], "relaxed_in": "r²SCAN", "starting_structure": "a calculated one from the Materials Project"}, "values": {"static_permittivity": 20.6, "electronic_permittivity": 5.18, "ionic_permittivity": 15.4, "refractive_index": 2.28, "principal_refractive_indices": [2.165, 2.329, 2.329], "birefringence": 0.164, "reflectance_below_the_gap": 0.152, "electronic_polarisability_Å3_per_formula_unit": 8.21, "static_permittivity_tensor": [[23.2, 0, 0], [0, 23.2, 0], [0, 0, 15.5]], "electronic_permittivity_tensor": [[5.42, 0, 0], [0, 5.42, 0], [0, 0, 4.69]], "born_charges_e": [{"site": "Cd", "mean": 2.67, "tensor": [[2.55, 0.01, 0], [-0.01, 2.55, 0], [0, 0, 2.89]]}, {"site": "Ti", "mean": 5.04, "tensor": [[5.78, 0.08, 0], [-0.08, 5.78, 0], [0, 0, 3.57]]}, {"site": "O", "mean": -2.57, "tensor": [[-3.51, -0.65, 0.7], [-0.6, -2.05, -0.39], [0.59, -0.34, -2.15]]}], "infrared_active_frequencies_cm-1": [174, 180, 278, 367, 396, 488, 492, 683], "permittivity_that_each_adds": [1.84, 2.53, 5.35, 0.04, 2.87, 0.88, 1.78, 0.13], "other_optical_frequencies_cm-1": [114, 143, 220, 243, 318, 336, 458, 465, 595, 693], "highest_polar_longitudinal_frequency_cm-1": 743}, "measured": ["The measured highest Raman-active phonon that isn't an LO mode is 694 cm⁻¹, by Raman spectroscopy, on a powder (Kharkwal et al., 2012).", "The measured static permittivity is about 20, along c, deduced with an effective-medium model, from infrared reflectance, on a pressed powder pellet (Rodrigues et al., Journal of Alloys and Compounds, 2020).", "The measured static permittivity is about 27, in the basal plane, deduced with an effective-medium model, from infrared reflectance, on a pressed powder pellet (Rodrigues et al., Journal of Alloys and Compounds, 2020).", "A measured frequency includes anharmonicity, which a harmonic one leaves out, and a mode that the measurement doesn't see can lie higher.", "A static permittivity can change greatly with temperature where a phonon is soft."], "ground_state": {"method": "r²SCAN", "program": "dft", "energy_above_hull_meV_per_atom": 0, "magnetic_order": "none"}, "notes_on_the_results": {"notes": ["The k-mesh may be coarse for the vibrations. It wasn't refined further, since a small error in their forces would change the static permittivity by under 4%.", "Of the 15.4 that the ions add to the mean permittivity, 5.35 comes from the vibration at 278 cm⁻¹ (kinetic energy 74% O and 24% Ti), 2.87 from that at 396 cm⁻¹ (88% O and 11% Ti) and 2.53 from that at 180 cm⁻¹ (46% O, 42% Cd and 12% Ti). The lowest vibration that adds 0.1 or more is at 174 cm⁻¹ (43% Cd, 31% Ti and 26% O), and adds 1.84. The polar vibrations' mean frequency, weighted by what each adds and taken over inverse squares, is 255 cm⁻¹.", "The lowest optical vibration's kinetic energy is 96% Cd, and the highest one's 99% O.", "The structure's symmetry forbids piezoelectricity."], "on_the_method": {"known_error": "In our tests against measurements, in r²SCAN, electronic permittivities over 5, in transition metals' compounds, were typically 16% too high (12 crystals), and static ones from 20 to 40 were 16% off (20, mostly measured at room temperature)."}}, "run_times": {"this_property": ["r²SCAN DFPT Γ-point phonons, permittivity and Born charges with their ground state (10 atoms, 98 k-points, further k-points of its own for the field's response): 17 s on 16 vCPUs (AMD EPYC)."]}}